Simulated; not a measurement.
{"formula": "ScNi3B2", "space_group": "Imma", "property": "orbital make-up of the electronic states", "method": {"name": "r²SCAN, with Löwdin's projections of the states", "program": "our DFT code", "known_error": "In our tests on 61 crystals, our DFT code and VASP agreed within 0.05 eV on a centre and 1 point on a share nine times in ten, but another choice of orbitals often changes a share by 10 to 60% of itself, and typically moves a centre by 0.1 eV, or by 0.3 for an early metal's d and 0.7 for a metal's p."}, "notes": ["Our DFT code projects the states on free atoms' orbitals, made orthogonal by Löwdin's method, and our own script averages over energy, so counts and shares are approximate.", "A shell's centre is the mean energy of the middle 80% of its filled states, over all its element's atoms, and its marks are the means around their 10% and 90% points. Its count includes its share of the bonds, so a formally empty shell has one too.", "Energies are from the Fermi level, and states are counted down to −12 eV, or −17 for Sc 3d and B 2p. A shell may have gaps between its marks, so its centre is a mean and needn't be a level. Weight in a distant band can pull a mark far out, and the centre too.", "Densities of states are of both spins, and are converged to about 5%, except beside narrow peaks and in dips. Those at the Fermi level are averaged over about 0.1 eV, so beside a steep edge they take in its tail.", "The rest of the states lies in shells that aren't named, such as most elements' outer s, or in no orbital, as between the atoms. Most metals' empty p shells aren't projected on, so their neighbours' counts and shares take in part of that weight.", "The d shell of Sc is wide enough to take in part of the neighbours' states, so its weight in the filled states and at the Fermi level can be too high."], "values": {"filled_shells": {"Sc 3d": {"electrons_per_atom": 1.9, "centre_eV": -2.89, "lower_mark_eV": -6.9, "upper_mark_eV": -0.5}, "Ni 3d": {"electrons_per_atom": 8.7, "centre_eV": -2.88, "lower_mark_eV": -4.9, "upper_mark_eV": -1.4}, "B 2p": {"electrons_per_atom": 2.8, "centre_eV": -4.62, "lower_mark_eV": -7.9, "upper_mark_eV": -1.4}}, "states_at_the_fermi_level_per_eV_per_atom": 0.55, "mean_states_per_eV_per_atom_in_ranges_from_the_fermi_level": {"−1.5 to 0 eV": 0.48, "−0.3 to 0 eV": 0.41, "0 to 0.3 eV": 0.6, "0 to 1.5 eV": 0.51}, "shares_at_the_fermi_level_percent": {"Ni 3d": 55, "Sc 3d": 17, "B 2p": 15, "the rest": 13}, "states_at_the_fermi_level_per_eV_per_atom_of_its_element": {"Sc 3d": 0.57, "Ni 3d": 0.61, "B 2p": 0.24}}, "structure": {"cell": {"a": 6.08, "b": 8.347, "c": 4.798}, "sites": [["Sc", "4e", 0, 0.25, 0.7435], ["Ni", "4c", 0.25, 0.25, 0.25], ["Ni", "8f", 0.292, 0, 0], ["B", "8h", 0, 0.0658, 0.1815]], "relaxed_in": "r²SCAN", "starting_structure": "a calculated one, made by putting other elements into a structure from the Materials Project or the Crystallography Open Database and relaxing it with the learned potential PET-OMat"}, "ground_state": {"method": "r²SCAN", "program": "our DFT code", "energy_above_hull_meV_per_atom": 0, "magnetic_order": "none"}, "notes_on_the_results": {"notes": ["Within 1.5 eV of the Fermi level the density of states, per eV and atom and averaged over about 0.1 eV, is highest (1.06) at the lower end of that range. Within 1.5 eV of the Fermi level it is lowest (0.21) at −0.45 eV."]}, "run_times": {"this_property": ["Our DFT code, r²SCAN single point with density of states (12 atoms, 10×10×10 k-mesh, 17×17×17 k-mesh for the density of states): 50 s on 16 vCPUs (AMD EPYC)."]}}